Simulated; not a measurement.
{"formula": "YIrGa6", "space_group": "P4/mmm", "property": "Bader charges", "method": {"name": "r²SCAN, with Bader's analysis of the density", "program": "our DFT code", "known_error": "In our tests on over 100 crystals, our DFT code's and VASP's mean charges of an element differed by 0.01 e in the median, and by about 0.3 e at most, in perchlorates, where our DFT code's match a calculation with all the electrons."}, "notes": ["Sites are numbered by element in the order of the structure's list, and are given only where an element's atoms differ by 0.05 e or more.", "A Bader charge is not an oxidation state: in a salt it's usually smaller, and in an alloy it also counts how the atoms share the space.", "Our own script averages the atoms' charges, and gives any maximum of the density on a bond between two like atoms of a non-metal or metalloid to those atoms.", "Electrons between the atoms, as in an electride, count as an atom's unless the density has a maximum there.", "The values leave out spin–orbit coupling."], "structure": {"cell": {"a": 4.186, "c": 8.303}, "sites": [["Y", "1a", 0, 0, 0], ["Ir", "1b", 0, 0, 0.5], ["Ga", "2h", 0.5, 0.5, 0.1437], ["Ga", "4i", 0, 0.5, 0.3292]], "relaxed_in": "r²SCAN", "starting_structure": "a calculated one from the Alexandria database"}, "values": {"mean_charges_e": {"Y": 1.67, "Ir": -1.42, "Ga": -0.04}, "charges_of_unlike_sites_e": {"Ga1": -0.74, "Ga2": 0.31}, "mean_basin_volumes_Å3": {"Y": 17.3, "Ir": 22.9, "Ga": 17.6}}, "ground_state": {"method": "r²SCAN", "program": "our DFT code", "energy_above_hull_meV_per_atom": 60, "magnetic_order": "none"}, "run_times": {"this_property": ["Our DFT code, r²SCAN single point with Bader charges (8 atoms, 576 k-points): 20 s on 4 vCPUs (AMD EPYC)."]}}